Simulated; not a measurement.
{"formula": "C12H10Eu2O16", "space_group": "P-1", "property": "band gap", "method": {"name": "HSE06, without phonons or spin–orbit coupling", "program": "dft", "known_error": "We have no test on trivalent europium, whose empty 4f level may set the gap, and in our tests on three chalcogenides of divalent europium, whose gaps start from 4f levels, HSE06 was 1 to 1.5 eV narrower than the measured gap."}, "notes": ["The least direct gap is taken within one spin.", "HSE06 with spin–orbit coupling isn't set up here for magnets.", "Spin–orbit coupling, which is left out, splits a partly filled f shell, and may change this gap markedly.", "Coordinates of k are in the reciprocal axes of the conventional cell.", "The remaining notes are on the crystal's structure and ground state.", "r²SCAN puts Eu's filled 4f levels too high, which narrows the gap of a compound of divalent Eu or closes it, and its volume can be 5% too small. It also binds trivalent Eu too weakly, by about 0.6 eV for each Eu atom beyond its usual error, in our test against measurement.", "r²SCAN+rVV10 can choose the wrong magnetic order, or give one to a crystal that really has none."], "caution": "The crystal's structure or ground state is in some doubt; see the notes after the results.", "values": {"band_gap_eV": 2.75, "gap_type": "indirect, but nearly direct", "valence_top_at": "zone-boundary point k = (0.5, 0, 0)", "conduction_bottom_at": "zone-boundary point k = (0, 0.5, 0)", "least_direct_gap_eV": 2.78, "least_direct_gap_at": "zone-boundary point k = (0.5, 0, 0)", "band_gap_with_spin_orbit_eV": null}, "structure": {"cell": {"a": 5.974, "b": 8.687, "c": 8.996, "alpha": 110.21, "beta": 111.67, "gamma": 90.86}, "sites": [["Eu", "2i", 0.2034, 0.1428, 0.3124], ["H", "2i", 0.0185, 0.163, 0.6027], ["H", "2i", 0.1602, 0.7692, 0.5316], ["H", "2i", 0.2936, 0.8627, 0.9712], ["H", "2i", 0.2504, 0.5075, 0.1679], ["H", "2i", 0.3084, 0.7673, 0.7895], ["C", "2i", 0.1897, 0.2041, 0.9337], ["C", "2i", 0.3572, 0.3547, 0.9693], ["C", "2i", 0.363, 0.5045, 0.0962], ["C", "2i", 0.3838, 0.5324, 0.5081], ["C", "2i", 0.4965, 0.3495, 0.8724], ["C", "2i", 0.4817, 0.8105, 0.2545], ["O", "2i", 0.0158, 0.8229, 0.5069], ["O", "2i", 0.0494, 0.1223, 0.778], ["O", "2i", 0.1903, 0.1675, 0.0566], ["O", "2i", 0.2029, 0.819, 0.8456], ["O", "2i", 0.187, 0.4362, 0.4211], ["O", "2i", 0.4199, 0.9261, 0.1995], ["O", "2i", 0.417, 0.6822, 0.6099], ["O", "2i", 0.4883, 0.1826, 0.5981]], "relaxed_in": "r²SCAN+rVV10", "starting_structure": "a measured one from the Crystallography Open Database"}, "ground_state": {"method": "r²SCAN+rVV10", "program": "dft", "energy_above_hull_meV_per_atom": 90, "band_gap_eV": 0.29, "magnetic_order": "ferromagnetic", "kind_of_order_is_decided_in_this_method": false}, "notes_on_the_results": {"notes": ["Both edges belong to the majority spin.", "The remaining notes are on the crystal's structure and ground state.", "Its Eu has a moment of about 6 μB, which marks it as trivalent, or nearly so. The real trivalent ion has no moment in its ground state, since its orbital moment, which is left out here, cancels its spin. r²SCAN+rVV10 also puts its one empty majority-spin 4f level at or just above the Fermi level, which closes any real gap or makes it far too narrow.", "The magnetic order is undecided, since the lowest states are too close to rank with confidence.", "The gap depends on the order: in r²SCAN+rVV10 and on the same k-points, another state, with opposed spins and no net moment, has a gap that is 0.06 eV wider."]}, "run_times": {"this_property": ["HSE06 single point with band energies (40 atoms, 24 k-points, bands at 7 k-points, spin-polarised): 2.3 min on 16 vCPUs (AMD EPYC)."]}}